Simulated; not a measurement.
{"formula": "SrCO3", "space_group": "Pnma", "property": "relaxed structure and ground state", "method": {"name": "RPBE", "program": "dft", "in_general": "The crystal is relaxed with density functional theory in a plane-wave PAW code, using RPBE, a GGA functional, with spin. DFT starts from a learned potential's guess (PET-MAD or PET-OMat) where that lies near the starting structure, and from the starting structure too where the guess goes far. A few collinear magnetic orders are tried wherever a moment survives, and the relaxation keeps the starting symmetry unless such an order lowers it. All this is at 0 K, for perfectly ordered crystals, without zero-point energy, spin–orbit coupling, a Hubbard U or long-range dispersion forces."}, "values": {"volume_Å3_per_atom": 14.21, "density_g_per_cm3": 3.45, "formation_energy_eV_per_atom": -2.158, "band_gap_eV": 4.62, "least_direct_gap_eV": 4.62, "magnetic_order": "none"}, "structure": {"cell": {"a": 6.341, "b": 5.224, "c": 8.58}, "sites": [["Sr", "4c", 0.2443, 0.25, 0.0838], ["C", "4c", 0.0799, 0.25, 0.7413], ["O", "4c", 0.0874, 0.25, 0.59], ["O", "8d", 0.0815, 0.0341, 0.8177]], "relaxed_in": "RPBE", "starting_structure": "a measured one from the Crystallography Open Database", "before_relaxation": {"space_group": "Pnma", "cell": {"a": 6.02, "b": 5.093, "c": 8.376}, "sites": [["Sr", "4c", 0.2417, 0.25, 0.0841], ["C", "4c", 0.08, 0.25, 0.742], ["O", "4c", 0.095, 0.25, 0.587], ["O", "8d", 0.088, 0.031, 0.819]]}}, "measured": ["Measured at an unlisted temperature: a = 6.020 Å, b = 5.093 Å and c = 8.376 Å (Pannhorst and Löhn, Zeitschrift für Kristallographie 131, 455, 1970; COD 9008198). The relaxed volume is 10.7% larger. In the measured cell, the relaxed fractional coordinates put every atom within 0.06 Å of its measured place."], "notes_on_the_results": {"notes": ["Relaxed SrCO₃: space group Pnma, 20 atoms in the primitive cell, 14.21 Å³ per atom, 3.45 g/cm³", "Neighbours: Sr has 9 O at 2.64 to 2.82 Å. C has 3 O at 1.30 Å. O1 has 1 C at 1.30 Å and 3 Sr (1 at 2.64 and 2 at 2.82 Å). O2 has 1 C at 1.30 Å and 3 Sr (1 at 2.68, 1 at 2.73 and 1 at 2.75 Å). The shortest Sr–C distance is 3.12 Å.", "Formation energy: −2.158 eV per atom, from fcc Sr (space group Fm-3m, ferromagnetic in RPBE, unlike the real metal), graphite (space group P6_3/mmc) and O₂ molecules.", "Magnetism: no moments survive from a start with parallel spins.", "Band gap (RPBE): 4.62 eV, direct, at Γ. The valence bands are as high at a point near k = (0.4, 0, 0), to within 0.01 eV. Here k is in the reciprocal axes of the conventional cell."]}, "run_times": {"this_calculation": ["RPBE single point, 2 runs (20 atoms): 15 s (120 k-points) and 25 s (36 k-points, spin-polarised) on 4 vCPUs (Intel Xeon).", "RPBE relaxation (20 atoms, 36 k-points, 10 steps): 75 s on 4 vCPUs (Intel Xeon).", "RPBE single point with band energies (20 atoms, 36 k-points, bands at 73 k-points): 4 s on 16 vCPUs (AMD EPYC).", "RPBE single point with band energies (20 atoms, 36 k-points, bands at 11 k-points): 11 s on 4 vCPUs (Intel Xeon).", "Together these used 9.5 vCPU-minutes."]}}